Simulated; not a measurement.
{"formula": "HgCo(SeCN)4", "space_group": "I-4", "property": "band gap and magnetic moments under pressure", "method": {"name": "r²SCAN, from cells of slightly less and more volume with the shape and atoms relaxed, at 0 K", "program": "dft", "known_error": "In our tests of r²SCAN on nine mostly stiff crystals without moments, the gap's dE/d ln V was on average 1.0 eV from the measured one and its dE/dP 7 meV per GPa, though a soft crystal's error per GPa can be many times that, and those tests say nothing of a magnet's slopes."}, "notes": ["The slopes leave out spin–orbit coupling, which can change them.", "The remaining notes are on the crystal's structure and ground state.", "r²SCAN can choose the wrong magnetic order, or give one to a crystal that really has none."], "caution": "Some of these results are doubtful; see the notes after them.", "values": {"gap_slope_with_pressure_meV_per_GPa": 8.2, "gap_slope_with_log_volume_eV": -0.07, "least_direct_gap_slope_with_log_volume_eV": 0.26, "log_moment_slope_with_log_volume": 0.0, "hydrostatic_bulk_modulus_GPa": 8.2}, "structure": {"cell": {"a": 11.268, "c": 4.876}, "sites": [["Hg", "2a", 0, 0, 0], ["Co", "2c", 0, 0.5, 0.25], ["C", "8g", 0.0693, 0.2851, 0.8924], ["N", "8g", 0.0419, 0.3668, 0.0243], ["Se", "8g", 0.1147, 0.1614, 0.6863]], "relaxed_in": "r²SCAN", "starting_structure": "a calculated one from the Materials Project"}, "ground_state": {"method": "r²SCAN", "program": "dft", "energy_above_hull_meV_per_atom": 357, "band_gap_eV": 1.82, "band_gap_with_spin_orbit_eV": 1.81, "magnetic_order": "ferromagnetic", "kind_of_order_is_decided_in_this_method": false}, "notes_on_the_results": {"notes": ["With 2% less and more volume (steps of 0.02 in ln V), and the shape and atoms relaxed, in the same magnetic order, the pressure changes by +0.17 and −0.15 GPa, which is a bulk modulus of 8.2 GPa. Each 1% of volume changes a by 0.03% and c by 0.95%.", "The r²SCAN gap changes by +1 meV when squeezed and by −2 meV when stretched, so dE/d ln V is −0.07 eV and dE/dP is 8.2 meV per GPa.", "The least direct gap changes by −5 meV when squeezed and by +6 meV when stretched, so its dE/d ln V is 0.26 eV and its dE/dP is −32.1 meV per GPa.", "The integral of the spin density's size, which is 0.22 μB per atom, changes by −0.01% when squeezed and by +0.01% when stretched, so d ln m/d ln V is 0.00. The net moment doesn't change.", "A slope of under 1 eV in the volume is within the method's error, so even its sign is unsure.", "The remaining notes are on the crystal's structure and ground state.", "The magnetic order is undecided, since the lowest states are too close to rank with confidence.", "The gap depends on the order: in r²SCAN and on the same k-points, another state, with opposed spins and no net moment, has a gap that is 0.08 eV wider.", "Without a U, the gap in r²SCAN of a compound with moments on an open d shell can be several times too narrow."]}, "run_times": {"this_property": ["r²SCAN relaxation in a fixed cell, 5 runs (14 atoms, 160 k-points, spin-polarised): from 21 s to 42 s (both of those: 4 steps) on 16 vCPUs (AMD EPYC), summing to 2.8 min.", "r²SCAN single point with band energies, 3 runs (14 atoms, 160 k-points, spin-polarised): from 22 s (bands at 43 k-points) to 26 s (bands at 42 k-points) on 16 vCPUs, summing to 74 s.", "Together these used 64 vCPU-minutes."]}}